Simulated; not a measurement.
{"formula": "Sr3Au8Sn3", "space_group": "Pnnm", "property": "Bader charges", "method": {"name": "r²SCAN, with Bader's analysis of the density", "program": "our DFT code", "known_error": "In our tests on over 100 crystals, our DFT code's and VASP's mean charges of an element differed by 0.01 e in the median, and by about 0.3 e at most, in perchlorates, where our DFT code's match a calculation with all the electrons."}, "notes": ["Sites are numbered by element in the order of the structure's list, and are given only where an element's atoms differ by 0.05 e or more.", "A Bader charge is not an oxidation state: in a salt it's usually smaller, and in an alloy it also counts how the atoms share the space.", "Our own script averages the atoms' charges, and gives any maximum of the density on a bond between two like atoms of a non-metal or metalloid to those atoms.", "Electrons between the atoms, as in an electride, count as an atom's unless the density has a maximum there.", "The values leave out spin–orbit coupling."], "values": {"mean_charges_e": {"Sr": 1.45, "Au": -0.69, "Sn": 0.39}, "charges_of_unlike_sites_e": {"Sr1": 1.49, "Sr2": 1.43, "Au1": -0.55, "Au2": -0.84, "Au3": -0.68, "Au4": -0.69, "Sn1": 0.45, "Sn2": 0.35}, "mean_basin_volumes_Å3": {"Sr": 18.6, "Au": 25.6, "Sn": 22.0}}, "structure": {"cell": {"a": 9.699, "b": 14.358, "c": 4.69}, "sites": [["Sr", "2a", 0, 0, 0], ["Sr", "4g", 0.0054, 0.3038, 0], ["Au", "4g", 0.1961, 0.4972, 0], ["Au", "4g", 0.278, 0.1244, 0], ["Au", "4g", 0.2826, 0.8644, 0], ["Au", "4g", 0.3812, 0.3465, 0], ["Sn", "2d", 0, 0.5, 0.5], ["Sn", "4g", 0.3422, 0.6732, 0]], "relaxed_in": "r²SCAN", "starting_structure": "a measured one from the Crystallography Open Database"}, "ground_state": {"method": "r²SCAN", "program": "our DFT code", "energy_above_hull_meV_per_atom": 0, "magnetic_order": "none"}, "run_times": {"this_property": ["Our DFT code, r²SCAN single point with Bader charges (28 atoms, 144 k-points): 59 s on 16 vCPUs (AMD EPYC)."]}}